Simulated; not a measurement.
{"formula": "SrNi(CO3)2", "space_group": "R-3", "property": "magnetic ordering temperature, exchange couplings and magnons", "method": {"name": "r²SCAN+U (U = 2.4 eV on Ni) fit to collinear orders' energies, with a classical Monte Carlo", "program": "The DFT code and UppASD 6.0.2", "known_error": "On oxides and fluorides with a U it was mostly too low, and came within a quarter of the measured ordering temperature for 7 of 9 in our first test but only 1 of 11 in a second, where it gave 0.1 to 2 times the measured one, and it was far too high for a ferromagnetic iodide."}, "notes": ["These values belong to the calculated collinear order, which may well not be the real one, and another order would have others.", "The couplings are from the energies of collinear orders, with the relaxed crystal held. 18 runs were made, in cells of up to 40 atoms. The k-meshes have 24 to 49 points.", "The model leaves out anisotropy, which can hold a collinear order against a small gain.", "The Curie–Weiss temperature is much rougher than an ordering temperature, and can have the wrong sign where couplings compete.", "A coupling's neighbours are the number of such pairs that an atom of its first site has, on average.", "With the same couplings, quantum spins S would have mean-field and Curie–Weiss temperatures (S + 1)/S times as large as these classical ones.", "With a U the couplings and magnons may still be too strong. Classical spins order too low, which can hide that in the temperature.", "The remaining notes are on the crystal's structure and ground state.", "In our tests on oxides of divalent Mn or Ni, the gap in r²SCAN with a U was mostly too narrow, by up to 1.8 eV.", "r²SCAN+U can choose the wrong magnetic order, or give one to a crystal that really has none."], "caution": "Some of these results are doubtful; see the notes after them.", "values": {"neel_temperature_K": null, "mean_field_temperature_K": null, "curie_weiss_temperature_K": -2.8, "model_keeps_the_order": false, "magnon_bandwidth_meV": null, "mean_spins_with_what_they_induce_μB": {"Ni": 2.0}, "chief_couplings": [{"pair": "Ni–Ni", "distance_Å": 4.88, "neighbours": 6, "spins": "67% opposed", "J_meV": -0.12}, {"pair": "Ni–Ni", "distance_Å": 7.89, "neighbours": 6, "spins": "opposed", "J_meV": 0.0}]}, "structure": {"cell": {"a": 4.88, "c": 16.553}, "sites": [["Sr", "3a", 0, 0, 0], ["Ni", "3b", 0, 0, 0.5], ["C", "6c", 0, 0, 0.2377], ["O", "18f", 0.0497, 0.2848, 0.2398]], "relaxed_in": "r²SCAN+U (U = 2.4 eV on Ni)", "starting_structure": "a calculated one from the Alexandria database"}, "ground_state": {"method": "r²SCAN+U", "program": "dft", "energy_above_hull_meV_per_atom": 27, "magnetic_order": "antiferromagnetic", "kind_of_order_is_decided_in_this_method": false}, "notes_on_the_results": {"notes": ["They are fitted to E = −Σ J e·e over pairs of unit vectors, so a positive J favours parallel spins. There are 6 couplings, out to 9.3 Å, which take in those of longer bonds. Of the couplings, 4 are too small to tell from none, and taken as none. The fit misses the energies by 0.01 meV per spin, where those energies span 0.49 meV per spin.", "All of one atom's couplings add up to: Ni +0.25 meV. In such a sum each counts as positive where it favours this order. In the model, parallel spins lie 0.49 meV per spin above this order, with the structure held.", "Cooled in UppASD, the model ends in a spiral or canted state, 0.05 meV per spin below this order. That gain is 28.6% of the cooled state's energy. In that state the Ni–Ni pairs at 4.88 Å that are parallel in this order have a mean cosine of −0.50, and the Ni–Ni pairs at 4.88 Å that are opposed in this order have a mean cosine of −0.50.", "In a classical Monte Carlo (UppASD) the cooled state orders at 0.45 K, against 1.4 K in mean field. Since that state isn't the collinear order that was calculated, neither of its temperatures is given as a value. In one direction its order has next to no stiffness, since its layers or chains are hardly coupled or since couplings cancel, and a lone layer or chain of such spins never quite orders. So the Monte Carlo's figure is only an estimate: the temperature at which the order spreads across the finite sample that was simulated, or across one of its layers. Whether and where the real crystal orders would depend on its anisotropy and on quantum fluctuations, which are left out.", "The remaining notes are on the crystal's structure and ground state.", "The magnetic order is undecided, since the lowest states are too close to rank with confidence.", "The gap depends on the order: in r²SCAN+U and on the same k-points, another state, with a net moment of 2.0 μB per formula unit, has a gap that is 0.16 eV narrower."]}, "run_times": {"this_property": ["r²SCAN+U single point, 16 runs (spin-polarised): from 9 s (20 atoms, 40 k-points) to 21 s (40 atoms, 24 k-points) on 16 vCPUs (AMD EPYC), summing to 3.5 min.", "r²SCAN+U single point, 2 runs (20 atoms, 49 k-points, spin-polarised): 13 to 14 s each on 4 vCPUs (AMD EPYC).", "UppASD, classical Heisenberg Monte Carlo temperature scan with the model's ground state (2 spins and 12 couplings per cell, supercells of some thousands of spins): 69 s on 16 vCPUs (AMD EPYC).", "Together these used 77 vCPU-minutes."]}}